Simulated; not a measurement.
{"formula": "NiAl2O4", "space_group": "Imma", "property": "altermagnetism and spin splitting", "method": {"name": "r²SCAN+U (U = 2.4 eV on Ni)", "program": "dft", "known_error": "Its classing of a given order agreed with a second analysis for all 137 antiferromagnets in our tests, so it is as sure as the calculated order and structure."}, "notes": ["In the calculated order, spins are opposed in all of the Ni–Ni pairs at 3.38 Å and in none at 3.62 Å. The real crystal's pattern can be another.", "The remaining notes are on the crystal's structure and ground state.", "In our tests on oxides of divalent Mn or Ni, the gap in r²SCAN with a U was mostly too narrow, by up to 1.8 eV.", "r²SCAN+U can choose the wrong magnetic order, or give one to a crystal that really has none."], "caution": "The crystal's structure or ground state is in some doubt; see the notes after the results.", "values": {"is_altermagnet": false, "largest_spin_moment_within_a_sphere_μB": 1.67}, "structure": {"cell": {"a": 5.689, "b": 5.861, "c": 7.936}, "sites": [["Ni", "4e", 0, 0.25, 0.6344], ["Al", "4a", 0, 0, 0], ["Al", "4c", 0.25, 0.25, 0.25], ["O", "8h", 0, 0.0358, 0.2382], ["O", "8i", 0.2214, 0.25, 0.0096]], "relaxed_in": "r²SCAN+U (U = 2.4 eV on Ni)", "starting_structure": "a calculated one from the Materials Project"}, "ground_state": {"method": "r²SCAN+U", "program": "dft", "energy_above_hull_meV_per_atom": 60, "magnetic_order": "antiferromagnetic"}, "notes_on_the_results": {"notes": ["It isn't an altermagnet, since a translation takes one spin's atoms to the other's, which makes the two spins' bands the same at every k-point. None of the orders that were searched is one.", "The remaining notes are on the crystal's structure and ground state.", "The crystal's relaxation began in space group Fd-3m with 14 atoms in the primitive cell, and didn't keep that symmetry.", "The crystal lies 60 meV per atom above another structure of this formula, one from OQMD in space group P4_122."]}}